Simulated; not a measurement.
{"formula": "Ni15O16", "space_group": "R-3m", "property": "relaxed structure and formation energy", "method": {"name": "r²SCAN+U (U = 2.4 eV on Ni)", "program": "dft", "known_error": "On oxides and halides with a U in our tests, it missed measured formation enthalpies by 0.03 eV per atom and volumes by 1% on average. Its competing phases and elements may have used any of our builds. Put on one zero, their energies agreed within 0.13 meV per atom in nine of ten, but about one magnetic run in fifty ended in another state."}, "notes": ["A learned potential took the relaxation's first steps, and DFT finished it. No distortion of lower symmetry was looked for, except any that an order of spins or orbitals brings, so the crystal may be unstable against one.", "The hull is built from a list of measured and predicted phases of these elements, in the same method. Most of those were relaxed by a learned potential and then loosely by DFT, which in a few left the potential's cell as it was.", "The energies of the metals with a U, and of O₂, F₂ and Cl₂, each have a shift that is fitted to measured formation enthalpies.", "A label such as Ni1 counts that element's sites, in the structure's order.", "The formation energy is relative to Ni's fitted energy and O₂'s fitted energy.", "In our tests on oxides of divalent Mn or Ni, the gap in r²SCAN with a U was mostly too narrow, by up to 1.8 eV.", "r²SCAN+U can choose the wrong magnetic order, or give one to a crystal that really has none."], "caution": "Some of these results are doubtful; see the notes after them.", "structure": {"cell": {"a": 5.866, "c": 29.668}, "sites": [["Ni", "3a", 0, 0, 0], ["Ni", "3b", 0, 0, 0.5], ["Ni", "6c", 0, 0, 0.2444], ["Ni", "6c", 0, 0, 0.3225], ["Ni", "9d", 0.5, 0, 0.5], ["Ni", "18h", 0.1666, 0.8334, 0.0827], ["O", "6c", 0, 0, 0.1241], ["O", "6c", 0, 0, 0.3824], ["O", "18h", 0.1677, 0.8323, 0.9566], ["O", "18h", 0.1668, 0.8332, 0.2071]], "relaxed_in": "r²SCAN+U (U = 2.4 eV on Ni)", "before_relaxation": {"source": "a calculated one from the Materials Project", "space_group": "R-3m", "cell": {"a": 5.904, "c": 30.409}, "sites": [["Ni", "3a", 0, 0, 0], ["Ni", "3b", 0, 0, 0.5], ["Ni", "6c", 0, 0, 0.2439], ["Ni", "6c", 0, 0, 0.3244], ["Ni", "9d", 0.5, 0, 0.5], ["Ni", "18h", 0.166, 0.834, 0.0824], ["O", "6c", 0, 0, 0.1246], ["O", "6c", 0, 0, 0.3864], ["O", "18h", 0.1651, 0.8349, 0.9552], ["O", "18h", 0.166, 0.834, 0.2054]]}}, "values": {"formation_energy_eV_per_atom": -1.112, "energy_above_hull_meV_per_atom": 89, "band_gap_eV": 0.38, "gap_is_direct": true, "least_direct_gap_eV": 0.38, "density_g_per_cm3": 6.4, "volume_Å3_per_atom": 9.51, "magnetic_order": "ferrimagnetic", "kind_of_order_is_decided_in_this_method": true, "net_moment_μB_per_formula_unit": 0.0, "dimensions_of_bonding": 3, "is_polar": false, "nearest_neighbours_Å": {"Ni–O": 1.78}, "neighbours": {"Ni1": "6 O at 2.14 Å [NiO₆ octahedron]", "Ni2, Ni5 and Ni6": "6 O at 1.97 to 2.13 Å [NiO₆ octahedron, angles 87 to 94°]", "Ni3": "6 O (3 at 2.02 and 3 at 2.16 Å) and 1 Ni at 2.32 Å [NiO₆ octahedron, angles 85 to 93°]", "Ni4": "4 O (1 at 1.78 and 3 at 1.94 Å) and 1 Ni at 2.32 Å [NiO₄ tetrahedron, angles 97 to 120°]", "O1 and O4": "6 Ni at 2.02 to 2.13 Å", "O2": "4 Ni (1 at 1.78 and 3 at 1.97 Å)", "O3": "5 Ni at 1.94 to 2.16 Å"}, "lowest_mixture_of_other_formulas": [{"formula": "NiO", "space_group": "Fm-3m", "share_of_atoms": 0.516, "formation_energy_eV_per_atom": -1.234, "structure_is_from": "the Materials Project"}, {"formula": "Ni7O8", "space_group": "Fm-3m", "share_of_atoms": 0.484, "formation_energy_eV_per_atom": -1.166, "structure_is_from": "our own calculations"}], "energy_above_that_mixture_meV_per_atom": 89}, "notes_on_the_results": {"notes": ["Through its 4 to 6 O, each Ni shares a face with 0 to 1 Ni, edges with 0 to 12 Ni, and corners with 6 to 12 Ni (Ni–O–Ni 113 to 179°).", "Another structure of this formula, one from the Materials Project in space group Im-3m, lies 59 meV per atom below the crystal. That structure has a formation energy of −1.171 eV per atom and 9.3 Å³ per atom, and is listed with 31 atoms in its primitive cell. On its own mesh of k-points, that structure's gap is zero in r²SCAN+U (a full calculation may find another magnetic order, and a gap that differs by about 1 eV).", "Occupations of the d shells' natural orbitals, out of 1 for each spin, with U = 2.4 eV on Ni: Ni1, majority 1.00 × 2, 0.99 × 3 and minority 1.00 × 3, 0.15 × 2; Ni2, majority 1.00 × 3, 0.99 × 2 and minority 1.00 × 3, 0.16 × 2; Ni3, majority 1.00 × 3, 0.99 × 2 and minority 1.00 × 2, 0.95, 0.18 × 2; Ni4, majority 1.00 × 2, 0.99 × 3 and minority 1.00 × 2, 0.50, 0.32 × 2. Other sites are left out.", "The electrons with a U may settle in several states, and this is the lowest that a search found in this cell.", "The band gap is direct, at the zone-boundary point k = (0, 0, 1.5). Both edges of the gap belong to the spin of the positive moments. Here k is in the reciprocal axes of the conventional cell."]}, "run_times": {"relaxation_and_ground_state": ["The learned potential PET-OMat, first guess at the structure, which DFT may not use (31 atoms): 9 s on 4 vCPUs (AMD EPYC).", "r²SCAN+U single point, 5 runs (31 atoms): from 14 s (64 k-points, light settings) to 39 s (32 k-points, spin-polarised) on 4 vCPUs (Intel Xeon), summing to 2.1 min.", "r²SCAN+U single point, 91 runs (spin-polarised): from 8 s to 2.2 min (both of those: 31 atoms, 64 k-points, light settings) on 16 vCPUs (Intel Xeon), summing to 47 min.", "r²SCAN+U search for the lowest filling of the orbitals, 2 runs (31 atoms, 16 k-points, spin-polarised, light settings): 33 s to 10 min each on 4 vCPUs (Intel Xeon).", "r²SCAN+U relaxation, 3 runs (31 atoms, 196 k-points, spin-polarised): from 65 s (5 steps) to 4.3 min (11 steps) on 16 vCPUs (Intel Xeon), summing to 7.0 min.", "r²SCAN+U single point with band energies, 2 runs (31 atoms, 196 k-points, spin-polarised): 36 s (bands at 3 k-points) and 56 s (bands at 52 k-points) on 16 vCPUs (Intel Xeon).", "Together these used 16 vCPU-hours."]}}